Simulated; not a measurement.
{"material": "amorphous Si₅₂Al₄₈ oxynitride with 35% N", "family": "silicate glasses and oxynitrides", "design": {"base": "Si", "second": "Al", "second_percent": 48, "third": null, "third_percent": 0, "fourth": null, "fourth_percent": 0, "nitrogen": 35}, "nominal_atomic_percent": {"Al": 19.22, "N": 20.99, "O": 38.98, "Si": 20.82}, "method": "One cell of this glass, which learned potentials quenched from the melt and DFT then relaxed. One cell's values scatter about the glass's. Springs kept the hot anions from pairing. So fast a quench leaves more disorder than a real glass has, and the composition may really crystallise or unmix. VASP then calculated the cells in r²SCAN+rVV10 at one k-point, without spin. A cell counts as relaxed if no force is over 0.15 eV/Å. A learned potential proposes how the ions follow a strain or a field, and directions in which it slides are pinned. That can leave one cell's modulus a fifth too high. The moduli are Voigt's averages, an upper bound. Neighbours are counted within 1.32 times the cation's usual distance to its three nearest anions, and their means are over the cations. The mean bond length averages each kind of bond's median. The formation energy is from the elements' crystals and molecules, whose runs had their own cutoff and k-meshes, with no correction. The electrons' responses are plain r²SCAN's. The spectrum is of independent electrons on a finer mesh, with the empty bands raised by HSE06's shift. Tauc's line is fitted where α is 30,000 to 200,000 per cm, and no gap is given where it ends well below the cells' lowest transitions. The index is at 633 nm, from ε∞ in a finite field, with that spectrum's dispersion.", "check_against_measurements": {"summary": "Against measurements on dense films and bulk glasses of oxides and oxynitrides, this method's mean error, and its root-mean-square error in a change, were: density 1% low and 5% (45 cases); Young's modulus 18% low and 21% (29 cases); index 1% high and 3% (34 cases); dielectric constant κ 3% low and 37% (76 cases); Tauc gap 13% low and 23% (31 cases, and 1 with no value). Over amorphous materials of all sorts, they were 1% high and 2% for 50 bond lengths, and 1% high and 13% for 53 coordination numbers. No formation energy or thermal conductivity was compared.", "properties": {"density": {"bar": "met", "least_change_taken_as_resolved": "12%"}, "Young's modulus": {"bar": "missed, with an error in a change of 21% (23% among films), against a bar of 11% and 64% for predicting no change", "least_change_taken_as_resolved": "26%"}, "refractive index": {"bar": "missed, with an error in a change of 4.1% among films, against a bar of 3.5% and 19% for predicting no change", "least_change_taken_as_resolved": "7%"}, "dielectric constant κ": {"bar": "missed, with an error in a change of 37% (45% among films), against a bar of 15% and 90% for predicting no change", "least_change_taken_as_resolved": "57%"}, "Tauc gap": {"bar": "missed, with an error in a change of 23%, against a bar of 9% and 39% for predicting no change", "least_change_taken_as_resolved": "26%"}, "mean bond length": {"bar": "missed, with an error in a change of 2.7% among films, against a bar of 2% and 22% for predicting no change", "least_change_taken_as_resolved": "4%"}, "mean coordination number": {"bar": "missed, with an error in a change of 13% (15% among films), against a bar of 10% and 69% for predicting no change", "least_change_taken_as_resolved": "17%"}}}, "atoms_in_the_cell": {"Al": 19, "N": 21, "O": 39, "Si": 21}, "density_g_per_cm3": 2.838, "youngs_modulus_gpa": 148.74, "mean_coordination": 4.2, "mean_bond_length_angstrom": 1.764, "formation_energy_ev_per_atom": -2.331, "static_dielectric_constant": 7.496, "refractive_index": 1.743, "tauc_gap_ev": 5.307, "bulk_modulus_gpa": 95.285, "shear_modulus_gpa": 59.984, "electronic_dielectric_constant": 2.98, "hse06_gap_between_levels_at_gamma_ev": 4.64, "failures": [], "structure_from_the_learned_potential": {"cubic_cell_side_angstrom": 10.588, "positions_angstrom": {"Al": [[8.095, 7.657, 4.097], [6.953, 1.574, 7.614], [9.172, 6.567, 1.693], [2.572, 6.511, 3.79], [4.144, 4.817, 6.147], [0.858, 4.513, 6.715], [3.087, 5.498, 9.913], [2.464, 10.277, 7.034], [2.827, 9.821, 3.852], [6.008, 4.141, 9.052], [3.94, 8.023, 0.134], [4.232, 8.202, 5.892], [6.881, 5.208, 2.346], [9.231, 3.489, 8.632], [4.567, 1.261, 8.831], [2.229, 2.257, 5.647], [6.6, 3.178, 5.175], [7.571, 0.391, 4.548], [9.13, 4.933, 4.659]], "N": [[5.115, 5.834, 2.227], [3.707, 1.627, 10.447], [9.914, 3.258, 10.335], [10.536, 5.949, 0.613], [9.395, 0.619, 5.38], [5.248, 8.322, 1.324], [6.456, 8.096, 9.375], [0.892, 9.733, 3.489], [10.435, 8.984, 5.986], [2.744, 8.455, 7.005], [2.08, 4.097, 0.115], [3.982, 2.036, 4.729], [8.665, 2.072, 7.617], [3.186, 0.481, 2.427], [1.854, 0.394, 5.448], [8.454, 3.337, 5.118], [6.438, 1.252, 5.761], [3.939, 3.234, 2.151], [3.849, 0.894, 7.224], [1.084, 8.11, 9.298], [3.7, 7.941, 3.801]], "O": [[7.639, 3.75, 9.578], [2.202, 5.832, 8.448], [7.59, 9.518, 0.69], [0.554, 8.459, 1.164], [1.292, 0.208, 0.338], [9.28, 8.088, 2.768], [2.579, 6.884, 0.529], [7.214, 0.483, 2.892], [6.101, 4.016, 3.645], [8.187, 9.551, 7.643], [7.556, 6.833, 1.031], [0.464, 2.656, 6.238], [4.503, 6.493, 6.703], [6.164, 0.186, 8.571], [7.891, 9.226, 5.053], [1.987, 5.28, 2.738], [4.513, 4.289, 10.126], [3.19, 9.596, 10.33], [1.833, 2.716, 3.773], [1.377, 0.04, 8.346], [0.786, 6.549, 6.767], [0.065, 3.747, 2.147], [5.596, 3.955, 6.325], [6.285, 5.658, 8.345], [7.75, 4.016, 1.5], [9.561, 10.58, 1.875], [4.404, 9.931, 5.103], [2.559, 3.963, 6.442], [8.401, 5.788, 3.208], [6.414, 7.585, 3.766], [5.715, 2.533, 8.484], [7.854, 1.557, 0.553], [5.729, 8.433, 7.129], [0.308, 4.671, 4.69], [9.161, 6.718, 5.308], [9.997, 4.614, 7.614], [1.075, 7.173, 4.33], [3.77, 5.156, 4.425], [4.228, 6.948, 9.343]], "Si": [[8.006, 0.264, 1.505], [4.704, 0.881, 5.735], [6.68, 9.274, 8.238], [8.954, 9.696, 6.249], [5.449, 6.999, 8.195], [0.431, 4.225, 0.57], [9.422, 2.285, 6.122], [1.491, 9.765, 9.652], [3.349, 2.001, 3.184], [6.727, 8.161, 0.465], [1.076, 4.115, 3.331], [3.508, 3.237, 0.447], [4.592, 4.513, 3.116], [8.337, 3.102, 0.358], [0.1, 7.374, 5.548], [0.974, 7.224, 0.213], [0.398, 10.335, 4.967], [2.894, 0.422, 0.753], [1.829, 7.327, 7.878], [10.405, 9.289, 2.33], [5.098, 7.474, 2.814]]}}, "structure_relaxed_by_dft": {"cubic_cell_side_angstrom": 10.574, "positions_angstrom": {"Al": [[8.08, 7.636, 4.095], [6.952, 1.576, 7.616], [9.155, 6.556, 1.693], [2.564, 6.503, 3.779], [4.142, 4.81, 6.144], [0.861, 4.505, 6.69], [3.087, 5.498, 9.907], [2.458, 10.27, 7.026], [2.825, 9.813, 3.858], [6.004, 4.137, 9.048], [3.923, 8.018, 0.131], [4.237, 8.193, 5.884], [6.867, 5.226, 2.322], [9.226, 3.476, 8.629], [4.564, 1.26, 8.827], [2.229, 2.25, 5.638], [6.594, 3.17, 5.156], [7.558, 0.375, 4.542], [9.114, 4.928, 4.656]], "N": [[5.096, 5.834, 2.223], [3.705, 1.629, 10.435], [9.908, 3.238, 10.328], [10.514, 5.938, 0.616], [9.382, 0.611, 5.36], [5.234, 8.326, 1.319], [6.467, 8.068, 9.36], [0.894, 9.71, 3.475], [10.432, 8.967, 5.978], [2.744, 8.449, 6.987], [2.079, 4.096, 0.123], [3.986, 2.028, 4.727], [8.67, 2.057, 7.614], [3.186, 0.475, 2.425], [1.861, 0.389, 5.429], [8.447, 3.326, 5.109], [6.441, 1.247, 5.763], [3.942, 3.229, 2.148], [3.849, 0.891, 7.219], [1.07, 8.102, 9.273], [3.687, 7.941, 3.789]], "O": [[7.634, 3.75, 9.567], [2.201, 5.828, 8.444], [7.585, 9.504, 0.681], [0.509, 8.465, 1.126], [1.284, 0.219, 0.339], [9.256, 8.083, 2.765], [2.563, 6.887, 0.532], [7.178, 0.468, 2.89], [6.095, 4.013, 3.635], [8.181, 9.54, 7.633], [7.525, 6.814, 1.052], [0.465, 2.645, 6.218], [4.5, 6.488, 6.694], [6.158, 0.182, 8.569], [7.883, 9.2, 5.05], [1.994, 5.262, 2.733], [4.51, 4.291, 10.113], [3.178, 9.59, 10.306], [1.842, 2.716, 3.775], [1.36, 0.048, 8.327], [0.805, 6.526, 6.741], [0.056, 3.739, 2.154], [5.595, 3.947, 6.309], [6.279, 5.644, 8.319], [7.755, 4.021, 1.507], [9.536, 0.008, 1.892], [4.407, 9.918, 5.101], [2.563, 3.949, 6.432], [8.384, 5.788, 3.216], [6.4, 7.571, 3.759], [5.714, 2.529, 8.482], [7.825, 1.558, 0.552], [5.726, 8.421, 7.121], [0.308, 4.666, 4.697], [9.147, 6.706, 5.31], [10.001, 4.6, 7.618], [1.061, 7.16, 4.301], [3.764, 5.161, 4.426], [4.225, 6.947, 9.334]], "Si": [[7.982, 0.267, 1.504], [4.71, 0.878, 5.736], [6.681, 9.258, 8.236], [8.953, 9.677, 6.241], [5.445, 6.99, 8.18], [0.428, 4.215, 0.573], [9.409, 2.278, 6.111], [1.473, 9.756, 9.636], [3.355, 1.997, 3.181], [6.71, 8.151, 0.468], [1.074, 4.106, 3.332], [3.505, 3.237, 0.45], [4.582, 4.513, 3.114], [8.331, 3.1, 0.362], [0.104, 7.359, 5.536], [0.954, 7.216, 0.201], [0.403, 10.321, 4.95], [2.886, 0.428, 0.752], [1.831, 7.321, 7.862], [10.382, 9.282, 2.325], [5.079, 7.475, 2.807]]}}, "run_times": ["melt and quench on the learned potential PET-MAD-S 1.6 (with VASP's single points, to correct its pressure), 6 runs (100 to 102 atoms): 6,193 to 7,040 s each on 4 vCPUs (AMD EPYC).", "r²SCAN+rVV10 relaxation in VASP, 6 runs (100 to 102 atoms): 218 to 440 s each on 16 vCPUs (AMD EPYC).", "r²SCAN response to a field in VASP, 4 runs (100 atoms): 776 to 1,254 s each on 16 vCPUs (AMD EPYC).", "r²SCAN+rVV10 force constants in VASP, 4 runs (100 atoms): 319 to 607 s each on 16 vCPUs (AMD EPYC, Intel Xeon).", "r²SCAN+rVV10 elastic constants in VASP, 6 runs (100 to 102 atoms): 719 to 970 s each on 16 vCPUs (AMD EPYC, Intel Xeon).", "HSE06 levels in VASP, 4 runs (100 atoms): 126 to 195 s each on 16 vCPUs (AMD EPYC).", "r²SCAN optical spectrum in VASP, 4 runs (100 atoms): 497 to 632 s each on 16 vCPUs (AMD EPYC)."]}